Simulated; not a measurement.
{"film": "amorphous In–Ga oxide (In:Ga = 3:1)", "defect": "an added water molecule", "series": "Water molecules in amorphous In–Ga oxide (In:Ga = 3:1), from site to site", "method": "Plane-wave PAW DFT in our DFT code, at the one k-point (¼, ¼, ¼) and at the film's own fixed lattice. r²SCAN found the structures, with the middle of a smooth cutoff at 330 eV in the searches and then at 540 eV. HSE06, DD-PBE0 and HISS are single points at those structures, at 510 eV. DD-PBE0 has 1/ε∞ = 0.255 of exact exchange, by the film's calculated ε∞, and HISS is a double range-separated hybrid. An even number of electrons was relaxed without spin, and then tested for a lower magnetic state in r²SCAN, but not in the hybrids. \"HSE06, relaxed\" is no single point, but has each structure converged again in HSE06. At each charge DFT relaxed starting structures about the site. Where a first round of those gave a form of the wanted sort, with an even number of electrons, a learned potential proposed more. The lowest form of that sort was taken, which needn't be the lowest in the cell. Where hops were searched, it then settled, step by step, into any lower minimum that it reaches with its charge kept, either over less than 0.2 eV or, if that minimum is no hop away, by a way no higher than its lowest hop. The film wasn't annealed about it. Only the neutral molecule was searched, whole or split into two hydroxyls. For those, each H in turn was also tried on every O within 6 Å of the chosen one, so they needn't be neighbours. The first starts lay within about 3.5 Å of the chosen O, and were followed wherever they relaxed to. No dispersion correction was added, which would lower a molecule's energy in the film. Its turning and rattling are treated as harmonic vibrations, which is crude in a wide void. A formation energy counts from the free molecule at rest. The edges are from a 2×2×2 mesh through Γ. Electrons that spread over more than a quarter of the atoms are the band's, and give no value. Atoms' charges and spins, lengths and harmonic wavenumbers are r²SCAN's, the last with all but the defect's own atoms held. A free energy adds the ideal gases, those atoms' modes and an O₂'s spin states, less the chosen O's three modes for each O of the film that those atoms include or replace, and no other change in the film's vibrations or edges. To see whether the glass itself had relaxed, each of r²SCAN's forms was undone and relaxed, which can miss a gain. A form one hop away wasn't, and may include one. It's the end of a hop that was recorded, and others may end lower. In, Ga and Zn count as bonded to O, F or N within 2.65, 2.35 and 2.5 Å, and to Cl within 0.35 more. Two anions are bonded within 2.1 Å, or 2.3 with Cl. A metal's count of O leaves out an added O₂. Its bond to O is broken or made if it passes that length by 0.15 Å on both sides. Coordinates are in Å from the middle of the defect's anions, or from the O that has most of a lone hole, as are a form's distances to the chosen site and to other forms. The film's change leaves out any atom that is added or taken out, with its bonds.", "film's_making": "The film is modelled by 8 cubic, periodic and stoichiometric cells of 180 atoms, with no surface and no hydrogen of their own. A learned potential cooled each from a melt, at 10 K/ps from 1,900 to 700 K, at no pressure. r²SCAN relaxed the cells to zero pressure, though a cube keeps a shear stress of about 1 GPa, and aged them: it put a vacancy (neutral, and +2) or a proton at each O, or a hydride beside each metal atom, relaxed, undid that and relaxed again, and kept any form that was over 0.04 eV lower with no O–O or metal–metal bond. A wider search can still find lower ones. A sputtered or ALD film isn't made so, and its structure may differ.", "known_errors": "At 30 sites of ten such defects in three compositions, r²SCAN's search was repeated with up to twice the starts and other random shakes. Of their 55 forms, 51 kept their energy within 0.05 eV. The other four differed by 0.3 to 0.5 eV (20 to 35% of r²SCAN's mean gap), two each way, so a search can miss a lower form. In cells four times as large, relaxed again in r²SCAN at the lower cutoff and with no new search, 55 formation energies moved by 0.13 eV, and 39 levels by 0.12 (root mean squares; both about 9% of that gap). Those of charged added O, of two holes and of two trapped electrons moved by up to 0.5. At the same structures, 16 r²SCAN levels differed in VASP by 0.04 eV, and 47 formation energies by 0.08 (root mean squares; 3 and 6% of that gap).", "lab_check": "No energy or level of this defect in an amorphous film was compared with a measurement, so those and their trends with composition are unchecked. In crystals, the enthalpies of making Zn(OH)₂, GaOOH and In(OH)₃ from their metals' oxides and water vapour were compared with measured ones, at 298 K and with r²SCAN's harmonic modes. HSE06's were 20% off (0.14 eV for each H₂O; a root mean square), within our bar of 0.2 eV, DD-PBE0's 19%, HISS's 18% and r²SCAN's 6%. HSE06's changes between metals were off by 97% of the measured changes (0.2 eV), which misses our bar of 50%, mostly as it binds GaOOH's water too weakly. The other hybrids' were about as far off, and r²SCAN's by 25%.", "cell": {"atoms": "In54 Ga18 O108", "side_Å": 13.25, "film's_density_g/cm³": 6.51}, "site": "cell 8, site 117, an O that was chosen beside its cell's widest void", "cell's_gap_eV": {"r²SCAN": 1.32, "HSE06": 2.29, "DD-PBE0": 3.03, "HISS": 3.22, "HSE06, relaxed": 2.32}, "charges": [{"charge": "0", "starting_structures": "170", "it_is": "two hydroxyls", "its_anions": [{"atom": "O", "its_metals_(and_how_many_O_each_has)": "Ga at 1.97 Å (5 O), In at 2.23 Å (6 O), In at 2.63 Å (6 O)", "Bader_charge_e": -1.29}, {"atom": "O", "its_metals_(and_how_many_O_each_has)": "Ga at 1.91 Å (4 O), In at 2.28 Å (6 O)", "Bader_charge_e": -1.3}], "hydrogen": [{"nearest_O_Å": 1.002, "next_O_Å": 1.53, "between_those_O_Å": 2.49, "nearest_O's_metals": "Ga at 1.91 Å (4 O), In at 2.28 Å (6 O)", "other_H_Å": 6.856, "Bader_charge_e": 0.62}, {"nearest_O_Å": 0.972, "next_O_Å": 2.14, "between_those_O_Å": 3.02, "nearest_O's_metals": "Ga at 1.97 Å (5 O), In at 2.23 Å (6 O), In at 2.63 Å (6 O)", "other_H_Å": 6.856, "Bader_charge_e": 0.61}], "from_the_chosen_site_Å": 3.19, "film's_change": {"furthest_move": "O by 0.74 Å", "move_over_0.5_Å": "2 O", "bonds_broken": "2 Ga–O"}, "its_own_atoms'_wavenumbers_cm⁻¹": [3622, 2965, 1105, 1049, 868, 691, 482, 440, 371, 366, 285, 233], "formation_energy_eV": {"r²SCAN": -1.15, "HSE06": -0.89, "DD-PBE0": -0.92, "HISS": -1.16, "HSE06, relaxed": -0.89}, "to_add_for_a_free_energy_eV": {"against": "0.01 bar of H₂O", "100 °C": 0.85}, "lowest_form_of_the_other_sort": {"it_is": "a whole molecule", "its_anions": [{"atom": "O", "its_metals_(and_how_many_O_each_has)": "Ga at 2.30 Å (5 O), In at 2.33 Å (6 O)", "Bader_charge_e": -1.29}], "hydrogen": [{"nearest_O_Å": 1.014, "next_O_Å": 1.61, "between_those_O_Å": 2.58, "nearest_O's_metals": "Ga at 2.30 Å (5 O), In at 2.33 Å (6 O)", "other_H_Å": 1.609, "Bader_charge_e": 0.64}, {"nearest_O_Å": 0.993, "next_O_Å": 1.75, "between_those_O_Å": 2.65, "nearest_O's_metals": "Ga at 2.30 Å (5 O), In at 2.33 Å (6 O)", "other_H_Å": 1.609, "Bader_charge_e": 0.62}], "from_the_chosen_site_Å": 2.33, "film's_change": {"furthest_move": "O by 0.31 Å", "bonds_broken": "1 Ga–O"}, "atoms_within_3.5_Å_xyz": "O 0.00 0.00 0.00; H 0.13 -0.43 0.88; H -0.99 -0.04 -0.20; Ga 1.57 1.65 0.31; In 1.58 -1.00 -1.40; O 2.55 0.07 0.18; O 0.02 2.48 -0.64; O -2.57 -0.16 0.10; O -0.05 -0.39 2.62; O 0.43 -2.56 -0.64; In -2.06 -0.07 2.12; O 1.79 0.90 -2.51; O -1.84 0.84 -2.54; O 1.37 2.16 2.07; In -0.14 2.01 -2.86", "its_own_atoms'_wavenumbers_cm⁻¹": [3177, 2783, 1682, 1014, 875, 748, 375, 321, 211], "formation_energy_eV": {"r²SCAN": -0.37, "HSE06": -0.03, "DD-PBE0": -0.05, "HISS": -0.13, "HSE06, relaxed": -0.03}, "to_add_for_a_free_energy_eV": {"against": "0.01 bar of H₂O", "100 °C": 0.85}}}], "two_hydroxyls_over_the_whole_molecule_eV": {"r²SCAN": -0.78, "HSE06": -0.86, "DD-PBE0": -0.87, "HISS": -1.03, "HSE06, relaxed": -0.86}, "repeats": [{"method": "r²SCAN in VASP 6.6.1, with its usual PAW potentials (In_d, Ga_d, Zn, O and H), at 600 eV and at the same k-point and structures. Where a filled level lies within 0.5 eV of the conduction edge, the lower of a singlet and a triplet is taken. A charged cell's PBEsol start warns of BRMIX, as it begins from neutral atoms. The gases, the alignment, the gap and the edge are VASP's own, the last two from a run at Γ alone.", "cell's_gap_eV": 1.3, "formation_energy_by_charge_eV": {"0": -1.15}}], "note_on_the_runs": "A run of rough relaxations has up to four, with the time of all and the steps of the longest.", "run_times": ["rough r²SCAN relaxations of a search, in our DFT code, 46 runs (180 to 183 atoms): 185 to 1,949 s each on 4 vCPUs (AMD EPYC, Intel Xeon).", "relaxations with a learned potential, and not DFT (183 atoms): 8 s on one shared H100.", "r²SCAN relaxation and single point, in our DFT code, 3 runs (180 to 183 atoms): 222 to 493 s each on 8 vCPUs (AMD EPYC, AMD EPYC 9755).", "single points in HSE06, DD-PBE0, HISS, with the search for lower states, in our DFT code, 3 runs (180 to 183 atoms): 42 to 55 s each on one H100.", "HSE06 relaxation and single point, in our DFT code, 3 runs (180 to 183 atoms): 27 to 32 s each on one H100.", "r²SCAN force constants by finite differences, in our DFT code, 3 runs (180 to 183 atoms): 359 to 776 s each on 8 vCPUs (AMD EPYC, AMD EPYC 9755).", "the molecule H₂O in each method, with its modes, in our DFT code (3 atoms): 270 s on 8 vCPUs (AMD EPYC).", "rough r²SCAN relaxations of a search, in our DFT code (180 atoms): 46 s on 8 vCPUs (AMD EPYC).", "single points in r²SCAN, HSE06, DD-PBE0, HISS, with the search for lower states, in our DFT code (180 atoms): 147 s on one H100.", "single points in HSE06, with the search for lower states, in our DFT code (180 atoms): 44 s on one H100."]}